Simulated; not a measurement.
{"formula": "BaSb2Se4", "space_group": "Cmcm", "property": "relaxed structure and formation energy", "method": {"name": "r²SCAN+rVV10", "program": "dft"}, "notes": ["A learned potential took the relaxation's first steps, and DFT finished it. No distortion of lower symmetry was looked for, except any that an order of spins or orbitals brings, so the crystal may be unstable against one.", "The values with spin–orbit coupling rest on a further run, with no atom moved. All the others leave it out.", "The hull is built from a list of measured and predicted phases of these elements, in the same method. Most of those were relaxed by a learned potential and then loosely by DFT, which in a few left the potential's cell as it was.", "A label such as Se1 counts that element's sites, in the structure's order.", "The formation energy is relative to bcc Ba, rhombohedral Sb and trigonal Se.", "Its two gaps alone don't show whether spin–orbit coupling has inverted the bands.", "With spin–orbit coupling a gap in r²SCAN+rVV10 is usually too narrow, unless the bands are inverted, so it needn't be nearer the real one than the gap without."], "caution": "Some of these results are doubtful; see the notes after them.", "values": {"formation_energy_eV_per_atom": -0.867, "energy_above_hull_meV_per_atom": 77, "cohesive_energy_eV_per_atom": 3.53, "band_gap_eV": 0.23, "gap_is_direct": true, "least_direct_gap_eV": 0.23, "density_g_per_cm3": 5.7, "volume_Å3_per_atom": 28.99, "magnetic_order": "none", "formation_energy_with_spin_orbit_eV_per_atom": -0.86, "band_gap_with_spin_orbit_eV": 0.11, "least_direct_gap_with_spin_orbit_eV": 0.11, "dimensions_of_bonding": 3, "is_polar": false, "nearest_neighbours_Å": {"Sb–Se": 2.76, "Ba–Se": 3.17}, "neighbours": {"Ba": "8 Se (2 at 3.17, 4 at 3.33 and 2 at 3.85 Å) [1 more Se at 4.42 Å]", "Sb": "6 Se at 2.76 to 2.94 Å [SbSe₆ octahedron, angles 84 to 96°]", "Se1": "4 Sb at 2.94 Å and 2 Ba at 3.85 Å", "Se2": "2 Sb at 2.76 Å (141° apart) and 2 Ba at 3.17 Å", "Se3": "3 Sb (2 at 2.85 and 1 at 2.88 Å) and 2 Ba at 3.33 Å"}, "lowest_mixture_of_other_formulas": [{"formula": "Ba3Sb4Se9", "space_group": "P2_1/c", "share_of_atoms": 0.762, "formation_energy_eV_per_atom": -1.124, "structure_is_by_analogy": true}, {"formula": "Sb2Se3", "space_group": "Pnma", "share_of_atoms": 0.238, "formation_energy_eV_per_atom": -0.289, "structure_is_from": "the Materials Project"}], "energy_above_that_mixture_meV_per_atom": 58}, "measured": ["Measured on BaSb2Se4 (P21/c): volume 29.31 Å³/atom (diffraction)."], "structure": {"cell": {"a": 4.198, "b": 13.592, "c": 14.225}, "sites": [["Ba", "4c", 0, 0.1084, 0.25], ["Sb", "8f", 0, 0.3657, 0.0673], ["Se", "4a", 0, 0, 0], ["Se", "4c", 0, 0.4334, 0.25], ["Se", "8f", 0, 0.2676, 0.6121]], "relaxed_in": "r²SCAN+rVV10", "before_relaxation": {"source": "a calculated one from the Alexandria database", "space_group": "Cmcm", "cell": {"a": 4.249, "b": 13.759, "c": 14.417}, "sites": [["Ba", "4c", 0, 0.1081, 0.25], ["Sb", "8f", 0, 0.3661, 0.0673], ["Se", "4a", 0, 0, 0], ["Se", "4c", 0, 0.4342, 0.25], ["Se", "8f", 0, 0.2672, 0.6108]]}}, "notes_on_the_results": {"notes": ["With a gap as narrow as this crystal's, r²SCAN+rVV10 can put the wrong valley lowest, as it does in Ge.", "Through its 8 Se, Ba shares faces with 2 Ba, edges with 10 Sb, and corners with 2 Ba and 4 Sb. Through its 6 Se, Sb shares edges with 5 Ba and 5 Sb, and corners with 2 Ba and 3 Sb (Sb–Se–Sb 141 to 180°).", "The crystal lies 77 meV per atom above another structure of this formula, a measured one (COD 7222959) in space group P2_1/c. That structure has a formation energy of −0.944 eV per atom and 29.6 Å³ per atom, and is listed with 56 atoms in its primitive cell. On its own mesh of k-points, that structure's gap is 1.3 eV in r²SCAN+rVV10.", "No moments survive from a start with parallel spins.", "The band gap is direct, at the zone-boundary point k = (0, 1, 0). Here k is in the reciprocal axes of the conventional cell.", "In r²SCAN+rVV10, a gap as narrow as this crystal's is often half the real one, or less."], "on_the_method": {"known_error": "On compounds with a large volume per atom in our tests, it missed measured formation enthalpies by 0.06 eV per atom and volumes by 1.7% on average. Its competing phases and elements may have used any of our builds. Put on one zero, their energies agreed within 0.13 meV per atom in nine of ten, but about one magnetic run in fifty ended in another state."}}, "run_times": {"relaxation_and_ground_state": ["The learned potential PET-MAD, first guess at the structure, which DFT may not use (14 atoms): 16 s on 4 vCPUs (AMD EPYC).", "r²SCAN+rVV10 single point, 5 runs (14 atoms): from 15 s (40 k-points, light settings) to 28 s (96 k-points) on 4 vCPUs (AMD EPYC), summing to 1.8 min.", "r²SCAN+rVV10 relaxation (14 atoms, 48 k-points, 6 steps): 13 s on 16 vCPUs (AMD EPYC).", "r²SCAN+rVV10 single point with band energies, 2 runs (14 atoms, 80 k-points): 10 s (bands at 11 k-points) and 21 s (bands at 84 k-points) on 16 vCPUs (AMD EPYC).", "r²SCAN+rVV10 single point with band energies (14 atoms, 80 k-points, bands at 4 k-points): 21 s on 4 vCPUs (AMD EPYC).", "r²SCAN+rVV10+SOC single point with band energies, 2 runs (14 atoms, 40 k-points): 20 s (with a search for the band edges over many further k-points) and 21 s (bands at 11 k-points) on 16 vCPUs (AMD EPYC).", "Together these used 32 vCPU-minutes."]}}